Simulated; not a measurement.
{"formula": "La5Zn2In5", "space_group": "C2/m", "property": "Bader charges", "method": {"name": "r²SCAN, with Bader's analysis of the density", "program": "our DFT code", "known_error": "In our tests on over 100 crystals, our DFT code's and VASP's mean charges of an element differed by 0.01 e in the median, and by about 0.3 e at most, in perchlorates, where our DFT code's match a calculation with all the electrons."}, "notes": ["Sites are numbered by element in the order of the structure's list, and are given only where an element's atoms differ by 0.05 e or more.", "A Bader charge is not an oxidation state: in a salt it's usually smaller, and in an alloy it also counts how the atoms share the space.", "Our own script averages the atoms' charges, and gives any maximum of the density on a bond between two like atoms of a non-metal or metalloid to those atoms.", "Electrons between the atoms, as in an electride, count as an atom's unless the density has a maximum there."], "values": {"mean_charges_e": {"La": 1.22, "Zn": -0.55, "In": -1.0}, "charges_of_unlike_sites_e": {"In1": -0.79, "In2": -1.04, "In3": -1.05}, "mean_basin_volumes_Å3": {"La": 26.3, "Zn": 22.1, "In": 32.9}}, "structure": {"cell": {"a": 16.629, "b": 4.946, "c": 10.709, "beta": 129.48}, "sites": [["La", "2a", 0, 0, 0], ["La", "4i", 0.132, 0, 0.4385], ["La", "4i", 0.164, 0, 0.8333], ["Zn", "4i", 0.3456, 0, 0.7949], ["In", "2d", 0, 0.5, 0.5], ["In", "4i", 0.2581, 0, 0.2703], ["In", "4i", 0.4703, 0, 0.1714]], "relaxed_in": "r²SCAN", "starting_structure": "a calculated one from the Alexandria database"}, "ground_state": {"method": "r²SCAN", "program": "our DFT code", "energy_above_hull_meV_per_atom": 59, "magnetic_order": "none"}, "run_times": {"this_property": ["Our DFT code, r²SCAN single point with Bader charges (12 atoms, 288 k-points): 21 s on 16 vCPUs (AMD EPYC)."]}}